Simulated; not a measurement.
{"formula": "YScPd4Ga2", "space_group": "P-6m2", "property": "electric field gradients and quadrupole couplings", "method": {"name": "r²SCAN", "program": "our DFT code", "known_error": "In our tests on 74 crystals, 83 quadrupole couplings of various elements lay typically 10% from the measured ones, and within 25% four times in five, though small ones can be far off."}, "notes": ["The gradients are for atoms at rest. Vzz is the tensor's principal value of largest size. A coupling is the size of eQVzz/h, for the isotope's tabulated quadrupole moment Q (Stone, IAEA, INDC(NDS)-0833, 2021). A site's number counts its element's sites in the structure's order."], "caution": "Some of these results are doubtful; see the notes after them.", "values": {"sites": {"Y": {"Vzz_1e21_V_per_m2": -5.15, "asymmetry": 0.0}, "Sc": {"Vzz_1e21_V_per_m2": -2.17, "asymmetry": 0.0, "isotope": "45Sc", "quadrupole_coupling_size_MHz": 11.5, "highest_NQR_line_MHz": 2.47}, "Pd1": {"Vzz_1e21_V_per_m2": -3.17, "asymmetry": 0.0, "isotope": "105Pd", "quadrupole_coupling_size_MHz": 50.6, "highest_NQR_line_MHz": 15.2}, "Pd2": {"Vzz_1e21_V_per_m2": null}, "Ga": {"Vzz_1e21_V_per_m2": 9.75, "asymmetry": 0.0, "Vzz_axis": "along c", "isotope": "69Ga", "quadrupole_coupling_size_MHz": 40.3, "highest_NQR_line_MHz": 20.1}}}, "structure": {"cell": {"a": 4.32, "c": 8.804}, "sites": [["Y", "1a", 0, 0, 0], ["Sc", "1d", "1/3", "2/3", 0.5], ["Pd", "2g", 0, 0, 0.3404], ["Pd", "2h", "1/3", "2/3", 0.1765], ["Ga", "2i", "2/3", "1/3", 0.262]], "relaxed_in": "r²SCAN", "starting_structure": "a calculated one from the Open Quantum Materials Database"}, "ground_state": {"method": "r²SCAN", "program": "our DFT code", "energy_above_hull_meV_per_atom": 14, "magnetic_order": "none"}, "notes_on_the_results": {"notes": ["In 10²¹ V/m², Vzz comes out as −0.21 (asymmetry 0.00) at Pd2. That isn't given as a value, since it changes much with the k-points.", "By Löwdin's projections, Ga's p orbital along the axis of Vzz holds 0.70 electrons, and the two across it 0.86 each on average. These counts move charge from anions to cations, so they compare only between sites with like neighbours, and to about 0.03 electron. In our tests an imbalance of under 0.2 electron followed the gradient poorly.", "The gradient at Pd1 is what is left of large parts that cancel. In our repeats of gradients over 0.3 × 10²¹ V/m² that passed our other checks, our DFT code's and VASP's sizes differed by over a quarter at 3 of 36 sites of Pd and 12 of 55 of Pt.", "At Y, Sc and Pd1, a coarser mesh of k-points may change the gradient by up to a quarter, or by 0.04 × 10²¹ V/m² where it is small."]}, "run_times": {"this_property": ["Our DFT code, r²SCAN single point with electric field gradients (8 atoms, 3,610 k-points): 23 s on 16 vCPUs (AMD EPYC).", "Our DFT code, r²SCAN single point with electric field gradients (8 atoms, 1,800 k-points): 39 s on 4 vCPUs (AMD EPYC).", "Our DFT code, r²SCAN single point (8 atoms, 864 k-points): 27 s on 4 vCPUs (AMD EPYC).", "Together these used 11 vCPU-minutes."]}}